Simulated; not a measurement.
{"formula": "CsHgRuBr6", "space_group": "C2", "property": "refractive index and optical absorption", "method": {"name": "r²SCAN+rVV10 by independent particles, moved to HSE06's gap, without excitons, local fields, phonons or spin–orbit coupling", "program": "dft", "known_error": "We have no test on magnets, and in our tests on 54 other crystals with direct gaps over 1.2 eV, it missed the refractive index measured below the gap by 3% on average."}, "notes": ["Spin–orbit coupling, which is left out, may change the gap and this spectrum.", "The onsets share the error of HSE06's gap. In our one test on a magnet of a 4d or 5d metal HSE06's gap was about 2 eV wider than the measured one, and in 44 magnetic insulators of 3d metals it missed by 0.7 eV on average.", "Coordinates of k are in the reciprocal axes of the conventional cell.", "The remaining notes are on the crystal's structure and ground state.", "Without a U, the gap in r²SCAN+rVV10 of a compound with moments on an open d shell can be several times too narrow.", "The magnetic orders were compared without spin–orbit coupling, which is strong on Ru, and can change which is lowest.", "r²SCAN+rVV10 can choose the wrong magnetic order, or give one to a crystal that really has none."], "caution": "Some of these results are doubtful; see the notes after them.", "values": {"refractive_index_at_long_wavelengths": 2.02, "electronic_permittivity": 4.1, "refractive_index_at_589_nm": 2.02, "refractive_index_at_589_nm_by_polarisation": {"along b": 2.32, "at 7° from a": 1.76, "nearly perpendicular to the ab plane": 1.96}, "birefringence_at_long_wavelengths": 0.225, "birefringence_at_589_nm": 0.561, "abbe_number": null, "onset_of_direct_absorption_at_1_per_μm_eV": 1.82, "onset_above_band_gap_eV": 0.02, "onset_of_direct_absorption_at_10_per_μm_eV": 1.91, "direct_absorption_at_589_nm_per_μm": 13, "efficiency_of_an_ideal_solar_cell_0.5_μm_thick_by_direct_absorption_percent": 17.0}, "structure": {"cell": {"a": 7.057, "b": 11.777, "c": 7.948, "beta": 91.47}, "sites": [["Cs", "2a", 0, 0, 0], ["Hg", "2b", 0, 0.321, 0.5], ["Ru", "2b", 0, 0.6669, 0.5], ["Br", "4c", 0.1439, 0.5119, 0.6814], ["Br", "4c", 0.1601, 0.8089, 0.6833], ["Br", "4c", 0.2179, 0.1699, 0.6888]], "relaxed_in": "r²SCAN+rVV10", "starting_structure": "a calculated one from the Alexandria database"}, "ground_state": {"method": "r²SCAN+rVV10", "program": "dft", "energy_above_hull_meV_per_atom": 72, "magnetic_order": "ferromagnetic", "kind_of_order_is_decided_in_this_method": false}, "notes_on_the_results": {"notes": ["Every transition is moved up by 1.29 eV, which makes the least direct gap 1.79 eV, as in HSE06. That is also its band gap.", "The transition across r²SCAN+rVV10's least direct gap, at the zone-boundary point k = (0, 1, 0), is forbidden or nearly so: its Kane energy 2|p|²/m is under 0.01 eV. No transition at that point up to 3.0 eV higher has a mean Kane energy of 1 eV.", "Some polarisation reaches 1 per μm at 1.80 eV, and at 1.88 eV all of them do, a spread of 0.08 eV. The first polarisation lies along a and the last along c, 88° apart.", "Up to 9 eV, the mean ε₂, smoothed by 0.1 eV, has 5 peaks, of which the lowest in energy and the most prominent are 2.6 at 2.0 eV, 2.6 at 3.7 eV, 5.2 at 5.3 eV and 4.1 at 6.4 eV.", "Light of 589 nm lies above the direct gap, so the index there is the real part of a complex one, which we haven't tested and which can change fast with the wavelength. The mean index doesn't rise from 656 nm to 486, where it is 2.60 and 1.97, so it has no Abbe number.", "The mean indices, the absorption, its onsets and the efficiency are from n and k averaged over the three principal polarisations, whose permittivities are the eigenvalues of the complex tensor. The electronic permittivity is the mean of those eigenvalues in the static limit, and so needn't be the mean index squared. At 589 nm the three polarisations have indices of 1.76, 1.96 and 2.32, and coefficients 4πk/λ of 5.7, 0.64 and 33 per μm. The onsets that are given for single polarisations are for linear ones, which needn't be these. Where the polarisations differ much, a real film or powder can be far from their mean, depending on its grains' size and orientation.", "Sunlight (AM1.5G) offers 19.9 mA/cm² above the band gap of 1.79 eV, of which a film 500 nm thick on a mirror, with no reflection at its front, absorbs 12.5. With only the radiative loss of a perfect absorber with that gap, a film's efficiency would be 17.0%. That is as uncertain as the absorption near the edge.", "The shift exceeds the gap that it corrects, so the strength of the absorption near the edge is uncertain. Where that absorption is strong, the index is uncertain too, even at long wavelengths. In a magnet one shift for all transitions is crude, and those within an ion's own shell, which colour many such crystals, are missing. If p, d or f levels of Hg form a band edge, spin–orbit coupling mixes them, which can brighten a weak or forbidden transition, though not one that parity forbids, and can shrink the spread between polarisations.", "The remaining notes are on the crystal's structure and ground state.", "The crystal's relaxation began in space group P312 with 9 atoms in the primitive cell, and didn't keep that symmetry.", "The magnetic order is undecided, since an order that lay near or below parallel spins in rougher runs has no final run on this structure."]}, "run_times": {"this_property": ["HSE06 single point with band energies (9 atoms, 3×3×3 k-mesh, bands at 7 k-points, spin-polarised): 73 s on 16 vCPUs (Intel Xeon).", "r²SCAN+rVV10 single point with independent-particle optics (9 atoms, 128 k-points, 64-point k-mesh for the optics, 106 bands, k·p interpolation between the k-points, spin-polarised): 81 s on 16 vCPUs (Intel Xeon).", "r²SCAN+rVV10 single point with independent-particle optics (9 atoms, 128 k-points, 1 k-point for the optics, 21 empty bands, spin-polarised): 56 s on 16 vCPUs (Intel Xeon).", "Together these used 56 vCPU-minutes."]}}